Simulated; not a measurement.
{"formula": "Ca2Au4Ga3Sn", "space_group": "P-4m2", "property": "relaxed structure and formation energy", "method": {"name": "r²SCAN", "program": "our DFT code", "known_error": "On alloys and other crystals with few anions or none in our tests, it missed measured formation enthalpies by 0.05 eV per atom and volumes by 1.5% on average. Its competing phases and elements may have used any of our builds. Put on one zero, their energies agreed within 0.13 meV per atom in nine of ten, but about one magnetic run in fifty ended in another state."}, "notes": ["A learned potential took the relaxation's first steps, and DFT finished it. No distortion of lower symmetry was looked for, except any that an order of spins or orbitals brings, so the crystal may be unstable against one.", "The values with spin–orbit coupling rest on a further run, with no atom moved. All the others leave it out. In our tests on six compounds, our DFT code and VASP differed by 0.01 eV per atom on average in the coupling's effect on the formation energy.", "The hull is built from a list of measured and predicted phases of these elements, in the same method. Most of those were relaxed by a learned potential and then loosely by DFT, which in a few left the potential's cell as it was.", "In our tests the cohesive energies of 22 transition metals missed by 0.4 eV per atom on average, and a compound carries its elements' errors in proportion.", "The states at the Fermi level are averaged over about 0.1 eV.", "A label such as Au1 counts that element's sites, in the structure's order.", "The formation energy is relative to fcc Ca, fcc Au, α-Ga and grey Sn.", "Our list of phases has no other structure of this formula, so none was compared.", "r²SCAN puts grey tin, the reference for Sn, about 0.1 eV per atom too far below white tin, the metal (against the real difference in Mehl et al., arXiv:2010.07168). So a metal's formation energy can be about 0.1 eV too high for each Sn atom, as our fit to measured intermetallics also finds, with a wide scatter. That changes its energy above the hull only where elemental Sn is a competing phase."], "values": {"formation_energy_eV_per_atom": -0.574, "energy_above_hull_meV_per_atom": 16, "cohesive_energy_eV_per_atom": 3.54, "band_gap_eV": 0.0, "states_at_fermi_level_per_eV_per_atom": 0.38, "unenhanced_sommerfeld_coefficient_mJ_per_K2_per_mol_of_atoms": 0.89, "density_g_per_cm3": 9.36, "volume_Å3_per_atom": 21.22, "magnetic_order": "none", "formation_energy_with_spin_orbit_eV_per_atom": -0.592, "band_gap_with_spin_orbit_eV": 0.0, "states_at_fermi_level_with_spin_orbit_per_eV_per_atom": 0.37, "dimensions_of_bonding": 3, "is_polar": false, "nearest_neighbours_Å": {"Au–Ga": 2.49, "Au–Sn": 2.74, "Ca–Au": 3.36}, "neighbours": {"Ca": "8 Au (4 at 3.36 and 4 at 3.41 Å), 6 Ga (4 at 3.37 and 2 at 3.60 Å) and 2 Sn at 3.60 Å", "Au1 and Au2": "4 Ga at 2.58 Å, 4 Au at 3.12 Å and 4 Ca at 3.41 Å [distorted cuboctahedron]", "Au3": "3 Ga (1 at 2.49 and 2 at 2.74 Å), 2 Sn at 2.74 Å and 4 Ca at 3.36 Å", "Ga1": "4 Au at 2.74 Å, 4 Sn at 3.12 Å and 4 Ca at 3.60 Å [distorted cuboctahedron]", "Ga2": "5 Au (1 at 2.49 and 4 at 2.58 Å) and 4 Ca at 3.37 Å", "Sn": "4 Au at 2.74 Å, 4 Ga at 3.12 Å and 4 Ca at 3.60 Å [distorted cuboctahedron]"}, "lowest_mixture_of_other_formulas": [{"formula": "CaAu2Ga2", "space_group": "P4/nmm", "share_of_atoms": 0.333, "formation_energy_eV_per_atom": -0.605, "structure_is_by_analogy": true}, {"formula": "CaAuSn", "space_group": "Pnma", "share_of_atoms": 0.3, "formation_energy_eV_per_atom": -0.802, "structure_is_from": "the Materials Project"}, {"formula": "AuGa2", "space_group": "Fm-3m", "share_of_atoms": 0.2, "formation_energy_eV_per_atom": -0.225, "structure_is_from": "the Materials Project"}, {"formula": "CaAu3Ga", "space_group": "Pa-3", "share_of_atoms": 0.167, "formation_energy_eV_per_atom": -0.614, "structure_is_from": "the Materials Project"}], "energy_above_that_mixture_meV_per_atom": 16}, "structure": {"cell": {"a": 4.417, "c": 10.877}, "sites": [["Ca", "2g", 0, 0.5, 0.2387], ["Au", "1a", 0, 0, 0], ["Au", "1b", 0.5, 0.5, 0], ["Au", "2g", 0, 0.5, 0.6486], ["Ga", "1c", 0.5, 0.5, 0.5], ["Ga", "2g", 0, 0.5, 0.8771], ["Sn", "1d", 0, 0, 0.5]], "relaxed_in": "r²SCAN", "before_relaxation": {"source": "a calculated one from the Alexandria database", "space_group": "P-4m2", "cell": {"a": 4.457, "c": 11.042}, "sites": [["Ca", "2g", 0, 0.5, 0.2364], ["Au", "1a", 0, 0, 0], ["Au", "1b", 0.5, 0.5, 0], ["Au", "2g", 0, 0.5, 0.6493], ["Ga", "1c", 0.5, 0.5, 0.5], ["Ga", "2g", 0, 0.5, 0.8766], ["Sn", "1d", 0, 0, 0.5]]}}, "notes_on_the_results": {"notes": ["No lower state came from starting with parallel spins."]}, "run_times": {"relaxation_and_ground_state": ["The learned potential PET-MAD, first guess at the structure, which DFT may not use (10 atoms): 9 s on 4 vCPUs (Intel Xeon).", "Our DFT code, r²SCAN single point, 5 runs (10 atoms): from 13 s (144 k-points, light settings) to 34 s (384 k-points) on 4 vCPUs (AMD EPYC), summing to 1.8 min.", "Our DFT code, r²SCAN relaxation (10 atoms, 196 k-points, 4 steps): 12 s on 16 vCPUs (AMD EPYC).", "Our DFT code, r²SCAN single point with band energies (10 atoms, 200 k-points, bands at 121 k-points): 17 s on 16 vCPUs (AMD EPYC).", "Our DFT code, r²SCAN single point with density of states (10 atoms, 147 k-points, 1,176-point k-mesh for the density of states): 18 s on 16 vCPUs (AMD EPYC).", "Our DFT code, r²SCAN+SOC single point with density of states (10 atoms, 147 k-points, 1,176-point k-mesh for the density of states): 57 s on 16 vCPUs (AMD EPYC).", "Together these used 36 vCPU-minutes."]}}